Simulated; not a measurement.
{"series": "The size of Y on a site of Ti in metals", "what_changes": "the host", "about": "These values are gathered from the members' own records, and the series may have further members that aren't given here. A pair of members is compared in the methods that have both. The methods disagree on it if two put it in opposite orders, each by more than any stated margin, and it's otherwise too close to tell if one is within that margin. Signs are counted likewise. A percentage is null where the mean size is within the margin. Agreement between methods doesn't show that they're right.", "quantities": [{"quantity": "the relaxation volume, in Å³", "methods_and_checks": ["Plane-wave PAW DFT, from supercells' stresses, with each method on its own lattice. On about 4×4×4 k-points the main method (PBEsol, or RPBE in Fe, Co and Ni) missed 63 measured volumes of solutes and vacancies in elemental metals by just over 25% of their mean size on average, with every clear sign right, which narrowly fails a mark that was set beforehand. It was worst in iron and for both vacancies that were checked, whose contractions came out about twice the measured ones. No compound was checked. The series' departures from straight lines depend on the k-mesh, and are unsure."], "members": [{"member": "C54 TiSi2", "PBEsol": 14.7, "r²SCAN": 16.2, "RPBE": 16.0}, {"member": "rock-salt TiC", "PBEsol": 10.2, "r²SCAN": 10.8, "RPBE": 11.0}, {"member": "rock-salt TiN", "PBEsol": 9.1, "r²SCAN": 9.5, "RPBE": 9.8}], "agreement": {"margin": 0.7, "all methods": {"on_each_member's_sign": {"agree": 3, "disagree": 0}, "on_each_pair's_order": {"agree": 3, "disagree": 0}}, "r²SCAN against PBEsol": {"on_each_member's_sign": {"agree": 3, "disagree": 0}, "on_each_pair's_order": {"agree": 3, "disagree": 0}, "mean_difference": 0.833, "mean_absolute_difference_as_percent_of_the_mean_size": 7.4, "mean_absolute_difference_in_changes_between_members_as_percent_of_their_mean_size": 19.6}, "RPBE against PBEsol": {"on_each_member's_sign": {"agree": 3, "disagree": 0}, "on_each_pair's_order": {"agree": 3, "disagree": 0}, "mean_difference": 0.933, "mean_absolute_difference_as_percent_of_the_mean_size": 8.2, "mean_absolute_difference_in_changes_between_members_as_percent_of_their_mean_size": 10.7}}}]}